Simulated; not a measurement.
{"material": "YPd₃ on In₂AsP(001)", "family": "metallic compounds on III–V and II–VI semiconductors", "design": {"semiconductor": "In2AsP", "face": "(001)", "contact": "YPd3"}, "name": "YPd₃ on In₂AsP(001)", "semiconductor": "In2AsP", "semiconductor_face": "(001)", "contact": "YPd3", "contact_structure": "relaxed from COD 1522384", "contact_space_group": "Pm-3m", "spin": "none, so any magnetic order is left out", "terminating_element": null, "segregated_element": null, "method": "Periodic cells of alternating semiconductor and contact, each with two interfaces and its own orientation of the contact, which takes the strain. The learned potential PET-MAD chose each cell's endings and arrangement. Our DFT code then relaxed all but the semiconductor's middle in r²SCAN (with that build's own PAW datasets, at 480 eV). That build's own runs of the bulk crystals set its energies and levels against tables of the crystals' lattices, energies of formation and HSE06 band edges. Those tables and the comparison with measurements were made beforehand, with older builds of our DFT code. A barrier joins r²SCAN's Fermi level to the bulk's HSE06 band edges through the electrostatic potential in that middle, with spin–orbit coupling in the valence edge. It and the interface energy are means of the cell's two interfaces. The interface energy is against the bulk semiconductor and the strained contact, whose strain energy is the learned potential's, at the chemical potentials given, which are in the middle of any range that is left free, and against the pure element for any added atoms. That with no reservoir has each cell at the potentials that favour it least, of those that the two crystals allow with the difference between the two mixed elements held as given. A relaxation has settled once its forces are under 0.12 eV/Å and the next step promises under 0.03 eV, or once they are under 0.35 eV/Å and two steps have gained under 0.03 eV.", "check_against_measurements": {"summary": "This method failed its comparison with measurements on such contacts. Against 47 published barriers of cleanly laid contacts on III–V crystals, nearly all pure metals and two on an antimony-covered face, it was 0.30 eV off (root mean square), and 0.19 eV too low on average. The difference between two contacts on one crystal was 0.22 eV off, which is worse than the 0.17 eV of predicting none, though the difference between two semiconductors under one metal did beat that. These compounds, the ordered alloys and interface energies are unchecked. So these values are this method's, and aren't known to be a real contact's.", "properties": {}}, "notes": ["arsenic's chemical potential is against its layers as r²SCAN relaxed them, which lie much further apart than in grey arsenic", "every interface is clean and at 0 K; the search lets the outer 3 to 4 Å of each crystal mix, which for a reactive metal can take up most or all of the contact, as that may be only 11 Å thick", "the search is short and can miss the lowest arrangement, and the barriers have no image lowering or band bending", "the k-mesh is shifted to leave out the zone's centre, so states at a band's very edge aren't sampled; a negative barrier means that the Fermi level lies in the band, and its size is rough", "VASP supplied the band edges' small steps from the k-mesh to the true extrema, and the spin–orbit shift", "the two mixed elements' chemical potentials differ as the energies of formation of InAs and InP do, or as nearly as the contact allows", "In₂AsP is an ordered crystal, which stands for the alloy with equal parts"], "caution": "Some of these results are doubtful; see the notes after them.", "electron_barrier_eV": -0.2, "hole_barrier_eV": 0.96, "hse06_band_gap_eV": 0.75, "interface_energy_J_per_m2": 0.16, "interface_energy_with_no_reservoir_J_per_m2": null, "values_are": "means over the cells", "cells_without_a_result": 0, "barrier_standard_error_eV": 0.08, "barrier_standard_error_is": "from the 0.14 eV by which such a contact's cells usually scatter", "chemical_potentials_against_the_elements_eV": {"In": -0.37, "As": -0.39, "P": -0.37, "Y": -1.81, "Pd": -0.6}, "cells": [{"contact_face": "(100)", "contact_strains_percent": [3.7, 3.7], "area_angstrom2": 36.1, "formula": "As10In18P10Pd23Y9", "electron_barrier_eV": -0.26, "hole_barrier_eV": 1.01, "interface_energy_J_per_m2": 0.0, "k_mesh": [4, 4, 1], "largest_force_eV_per_angstrom": 0.081, "relaxation_settled": true, "thickest_mixed_layer_angstrom": 2.5, "contact_atoms": 32, "contact_atoms_over_3.6_angstrom_from_the_semiconductors": 20, "structure_from_the_learned_potential": {"lattice_angstrom": [[4.247, 4.248, 0.0], [-4.247, 4.248, 0.0], [-2.203, -1.734, 43.75]], "species": ["Pd", "Pd", "Y", "Y", "P", "P", "Pd", "In", "Pd", "Y", "Pd", "In", "As", "As", "In", "In", "P", "P", "In", "In", "As", "As", "In", "In", "P", "P", "In", "In", "As", "As", "In", "In", "P", "P", "In", "In", "As", "As", "In", "In", "P", "P", "In", "In", "As", "As", "Pd", "Pd", "Y", "Y", "Pd", "Pd", "Pd", "Pd", "Y", "Pd", "Y", "Pd", "Pd", "Pd", "Pd", "Pd", "Y", "Pd", "Y", "Pd", "Pd", "Pd", "Pd", "Pd"], "cartesian_positions_angstrom": [[0.126, 3.713, -16.711], [-0.077, 8.097, -16.545], [-1.939, 5.767, -16.48], [2.126, 6.028, -16.344], [-3.218, 3.952, -14.478], [0.336, 4.526, -14.526], [0.324, 2.099, -14.354], [2.755, 3.372, -13.886], [-1.49, 4.997, -13.129], [1.347, 6.282, -12.49], [-0.08, 0.491, -12.071], [0.08, 3.149, -11.746], [-2.252, 4.282, -10.631], [2.271, 4.229, -10.558], [2.147, 2.095, -8.941], [2.108, 6.378, -8.941], [0.0, 6.372, -7.501], [-0.0, 2.124, -7.501], [0.0, 0.0, -6.048], [-0.0, 4.248, -6.048], [2.124, 4.248, -4.501], [-2.124, 4.248, -4.501], [2.124, 2.124, -2.952], [2.124, 6.372, -2.952], [0.0, 6.372, -1.5], [-0.0, 2.124, -1.5], [0.0, 0.0, -0.047], [-0.0, 4.248, -0.047], [2.124, 4.248, 1.5], [-2.124, 4.248, 1.5], [2.124, 2.124, 3.048], [2.124, 6.372, 3.048], [0.0, 6.372, 4.501], [-0.0, 2.124, 4.501], [0.0, 0.0, 5.954], [-0.0, 4.248, 5.954], [2.124, 4.248, 7.501], [-2.124, 4.248, 7.501], [2.116, 2.124, 9.028], [2.116, 6.372, 9.028], [-0.006, 2.118, 10.5], [-0.007, 6.366, 10.5], [-0.004, 8.49, 11.927], [-0.004, 4.242, 11.927], [-2.127, 4.236, 13.605], [2.12, 4.238, 13.604], [-2.13, 6.307, 15.345], [2.116, 6.308, 15.348], [-0.006, 8.412, 15.489], [-0.003, 4.161, 15.487], [2.116, 4.167, 17.38], [-2.129, 4.171, 17.378], [-0.003, 2.046, 17.39], [-0.008, 6.292, 17.388], [-0.0, 8.409, 19.386], [-2.13, 6.293, 19.363], [-0.01, 4.17, 19.392], [2.119, 6.291, 19.35], [-0.014, 2.038, 21.334], [-2.132, 4.156, 21.343], [0.005, 6.296, 21.342], [2.125, 4.178, 21.335], [-0.014, 8.427, 23.316], [-2.119, 6.283, 23.285], [0.014, 4.147, 23.288], [2.114, 6.299, 23.343], [0.027, 2.051, 25.283], [-2.095, 4.196, 25.287], [-0.051, 6.264, 25.279], [2.102, 4.137, 25.286]]}, "structure_relaxed_in_r2scan": {"lattice_angstrom": [[4.247, 4.248, 0.0], [-4.247, 4.248, 0.0], [-2.345, -1.506, 43.705]], "species": ["Pd", "Pd", "Y", "Y", "P", "P", "Pd", "In", "Pd", "Y", "Pd", "In", "As", "As", "In", "In", "P", "P", "In", "In", "As", "As", "In", "In", "P", "P", "In", "In", "As", "As", "In", "In", "P", "P", "In", "In", "As", "As", "In", "In", "P", "P", "In", "In", "As", "As", "Pd", "Pd", "Y", "Y", "Pd", "Pd", "Pd", "Pd", "Y", "Pd", "Y", "Pd", "Pd", "Pd", "Pd", "Pd", "Y", "Pd", "Y", "Pd", "Pd", "Pd", "Pd", "Pd"], "cartesian_positions_angstrom": [[0.271, 3.579, -16.699], [0.14, 7.769, -16.548], [-1.903, 5.582, -16.472], [2.406, 5.723, -16.404], [-3.59, 4.299, -14.437], [0.386, 4.723, -14.657], [0.115, 2.362, -14.198], [2.669, 3.113, -13.759], [-1.47, 4.735, -13.241], [1.395, 6.293, -12.588], [-0.158, 0.491, -12.154], [0.048, 3.129, -11.548], [-2.297, 4.309, -10.636], [2.224, 4.299, -10.527], [2.147, 2.122, -8.96], [2.1, 6.425, -8.951], [0.0, 6.372, -7.501], [0.0, 2.124, -7.501], [0.0, 0.0, -6.048], [0.0, 4.248, -6.048], [2.124, 4.248, -4.501], [-2.124, 4.248, -4.501], [2.124, 2.124, -2.952], [2.124, 6.372, -2.952], [0.0, 6.372, -1.5], [0.0, 2.124, -1.5], [0.0, 0.0, -0.047], [0.0, 4.248, -0.047], [2.124, 4.248, 1.5], [-2.124, 4.248, 1.5], [2.124, 2.124, 3.048], [2.124, 6.372, 3.048], [0.0, 6.372, 4.501], [0.0, 2.124, 4.501], [0.0, 0.0, 5.954], [0.0, 4.248, 5.954], [2.124, 4.248, 7.501], [-2.124, 4.248, 7.501], [2.122, 2.122, 9.046], [2.123, 6.37, 9.047], [-0.001, 2.114, 10.506], [-0.001, 6.362, 10.503], [-0.001, 8.483, 11.948], [-0.001, 4.238, 11.948], [-2.124, 4.211, 13.606], [2.123, 4.214, 13.607], [-2.12, 6.306, 15.311], [2.12, 6.304, 15.32], [0.0, 8.428, 15.524], [-0.001, 4.168, 15.526], [2.124, 4.166, 17.371], [-2.124, 4.174, 17.371], [0.007, 2.048, 17.37], [-0.006, 6.296, 17.361], [-0.002, 8.405, 19.385], [-2.124, 6.287, 19.333], [0.004, 4.175, 19.385], [2.126, 6.29, 19.307], [-0.014, 2.038, 21.314], [-2.122, 4.154, 21.314], [0.02, 6.291, 21.321], [2.129, 4.173, 21.321], [0.014, 8.418, 23.278], [-2.111, 6.297, 23.287], [-0.003, 4.157, 23.263], [2.119, 6.294, 23.36], [0.039, 2.042, 25.248], [-2.106, 4.209, 25.264], [-0.044, 6.264, 25.269], [2.124, 4.15, 25.265]]}}, {"contact_face": "(110)", "contact_strains_percent": [3.7, -2.2], "area_angstrom2": 72.2, "formula": "As21In38P20Pd43Y17", "electron_barrier_eV": -0.24, "hole_barrier_eV": 0.99, "interface_energy_J_per_m2": 0.27, "rough_electron_barriers_at_the_semiconductors_upper_and_lower_faces_from_the_field_in_its_middle_eV": [-0.31, -0.18], "k_mesh": [4, 2, 1], "largest_force_eV_per_angstrom": 0.116, "relaxation_settled": true, "thickest_mixed_layer_angstrom": 3.3, "contact_atoms": 60, "contact_atoms_over_3.6_angstrom_from_the_semiconductors": 29, "structure_from_the_learned_potential": {"lattice_angstrom": [[4.247, 4.248, 0.0], [-8.495, 8.496, 0.0], [1.485, -4.505, 43.716]], "species": ["Pd", "Pd", "Pd", "Pd", "Pd", "Pd", "P", "Y", "Y", "Pd", "Pd", "Y", "Pd", "P", "Pd", "P", "P", "Pd", "Pd", "Pd", "Y", "In", "In", "In", "In", "As", "As", "As", "As", "In", "In", "In", "In", "P", "P", "P", "P", "In", "In", "In", "In", "As", "As", "As", "As", "In", "In", "In", "In", "P", "P", "P", "P", "In", "In", "In", "In", "As", "As", "As", "As", "In", "In", "In", "In", "P", "P", "P", "P", "In", "In", "In", "In", "As", "As", "As", "As", "In", "In", "In", "In", "P", "P", "P", "P", "In", "In", "In", "In", "As", "As", "As", "As", "Y", "Pd", "In", "In", "Y", "Y", "Y", "As", "Pd", "Pd", "Pd", "Pd", "Pd", "Pd", "Pd", "Pd", "Pd", "Pd", "Pd", "Y", "Y", "Y", "Pd", "Pd", "Pd", "Pd", "Pd", "Pd", "Y", "Pd", "Y", "Pd", "Y", "Pd", "Pd", "Pd", "Pd", "Pd", "Pd", "Pd", "Y", "Pd", "Y", "Pd", "Y", "Pd"], "cartesian_positions_angstrom": [[-3.102, 8.75, -17.358], [-2.125, 4.068, -17.294], [-5.055, 6.81, -17.287], [2.598, 3.175, -17.195], [0.63, 1.189, -17.105], [-0.047, 6.122, -17.103], [-2.518, 10.349, -15.861], [-2.59, 6.503, -15.713], [0.326, 3.708, -15.565], [-0.64, 8.659, -15.692], [2.555, 5.625, -15.549], [-5.408, 9.07, -15.358], [-4.119, 11.874, -15.169], [-2.654, 3.522, -15.114], [0.029, 6.337, -14.171], [0.6, 1.282, -14.103], [-4.355, 6.823, -13.557], [-2.329, 10.119, -13.588], [-2.504, 5.026, -13.251], [1.758, 3.006, -12.945], [-1.592, 2.087, -12.641], [-0.665, 8.26, -12.473], [-4.022, 11.851, -12.37], [-0.079, 4.843, -11.965], [-4.256, 8.776, -11.918], [2.248, 4.249, -10.657], [-2.326, 4.243, -10.628], [-6.491, 8.536, -10.547], [-2.154, 8.497, -10.356], [-2.139, 6.314, -8.93], [-2.095, 10.709, -8.94], [2.107, 2.13, -8.956], [2.128, 6.405, -8.951], [0.0, 6.372, -7.501], [-4.247, 6.372, -7.501], [-4.247, 10.62, -7.501], [-0.0, 2.124, -7.501], [0.0, 8.496, -6.048], [-4.247, 8.496, -6.048], [0.0, 0.0, -6.048], [-0.0, 4.248, -6.048], [-2.124, 8.496, -4.501], [-6.371, 8.496, -4.501], [2.124, 4.248, -4.501], [-2.124, 4.248, -4.501], [-2.124, 6.372, -2.952], [-2.124, 10.62, -2.952], [2.124, 2.124, -2.952], [2.124, 6.372, -2.952], [0.0, 6.372, -1.5], [-4.247, 6.372, -1.5], [-4.247, 10.62, -1.5], [-0.0, 2.124, -1.5], [0.0, 8.496, -0.047], [-4.247, 8.496, -0.047], [0.0, 0.0, -0.047], [-0.0, 4.248, -0.047], [-2.124, 8.496, 1.5], [-6.371, 8.496, 1.5], [2.124, 4.248, 1.5], [-2.124, 4.248, 1.5], [-2.124, 6.372, 3.048], [-2.124, 10.62, 3.048], [2.124, 2.124, 3.048], [2.124, 6.372, 3.048], [0.0, 6.372, 4.501], [-4.247, 6.372, 4.501], [-4.247, 10.62, 4.501], [-0.0, 2.124, 4.501], [0.0, 8.496, 5.954], [-4.247, 8.496, 5.954], [0.0, 0.0, 5.954], [-0.0, 4.248, 5.954], [-2.124, 8.496, 7.501], [-6.371, 8.496, 7.501], [2.124, 4.248, 7.501], [-2.124, 4.248, 7.501], [-2.073, 6.388, 9.021], [-2.147, 10.631, 9.05], [2.192, 2.114, 9.019], [2.025, 6.36, 9.04], [-0.013, 1.94, 10.348], [-4.203, 6.57, 10.433], [-4.244, 10.565, 10.56], [-0.055, 6.273, 10.636], [-4.029, 4.464, 11.718], [-0.022, 3.774, 11.985], [-4.315, 12.686, 11.966], [-4.19, 8.536, 12.179], [-1.808, 8.87, 13.502], [-6.498, 8.622, 13.591], [2.037, 4.522, 13.592], [-2.214, 4.067, 13.635], [-0.341, 6.318, 13.657], [-4.912, 6.707, 14.382], [2.2, 2.336, 15.076], [-2.912, 7.861, 15.763], [-1.237, 1.935, 16.149], [-6.842, 7.472, 16.287], [-3.891, 4.747, 16.338], [-0.845, 6.059, 16.352], [0.847, 4.168, 16.42], [-4.628, 9.647, 16.676], [1.238, 1.538, 17.665], [3.43, 3.736, 17.689], [-2.116, 9.408, 17.93], [-4.429, 7.149, 17.925], [-1.515, 4.277, 17.934], [0.844, 6.6, 18.003], [-6.858, 7.649, 19.244], [-1.049, 1.856, 19.251], [-3.944, 4.759, 19.308], [-1.826, 6.881, 19.255], [1.026, 4.003, 19.323], [-4.683, 9.736, 19.41], [-4.311, 7.227, 20.747], [-2.174, 9.362, 20.767], [1.351, 1.559, 20.756], [3.479, 3.7, 20.741], [-1.466, 4.404, 20.748], [0.64, 6.506, 20.778], [-6.777, 7.575, 22.193], [-4.647, 9.694, 22.225], [-1.126, 1.928, 22.184], [1.01, 4.032, 22.185], [-3.955, 4.747, 22.218], [-1.841, 6.89, 22.197], [-2.182, 9.361, 23.685], [-4.315, 7.222, 23.641], [3.501, 3.668, 23.618], [1.383, 1.548, 23.657], [0.619, 6.517, 23.626], [-1.475, 4.433, 23.598], [-4.628, 9.685, 25.104], [-6.758, 7.597, 25.12], [1.011, 4.016, 25.011], [-1.097, 1.894, 25.035], [-1.898, 6.913, 25.142], [-4.012, 4.757, 25.154]]}, "structure_relaxed_in_r2scan": {"lattice_angstrom": [[4.247, 4.248, 0.0], [-8.495, 8.496, 0.0], [1.457, -4.554, 43.698]], "species": ["Pd", "Pd", "Pd", "Pd", "Pd", "Pd", "P", "Y", "Y", "Pd", "Pd", "Y", "Pd", "P", "Pd", "P", "P", "Pd", "Pd", "Pd", "Y", "In", "In", "In", "In", "As", "As", "As", "As", "In", "In", "In", "In", "P", "P", "P", "P", "In", "In", "In", "In", "As", "As", "As", "As", "In", "In", "In", "In", "P", "P", "P", "P", "In", "In", "In", "In", "As", "As", "As", "As", "In", "In", "In", "In", "P", "P", "P", "P", "In", "In", "In", "In", "As", "As", "As", "As", "In", "In", "In", "In", "P", "P", "P", "P", "In", "In", "In", "In", "As", "As", "As", "As", "Y", "Pd", "In", "In", "Y", "Y", "Y", "As", "Pd", "Pd", "Pd", "Pd", "Pd", "Pd", "Pd", "Pd", "Pd", "Pd", "Pd", "Y", "Y", "Y", "Pd", "Pd", "Pd", "Pd", "Pd", "Pd", "Y", "Pd", "Y", "Pd", "Y", "Pd", "Pd", "Pd", "Pd", "Pd", "Pd", "Pd", "Y", "Pd", "Y", "Pd", "Y", "Pd"], "cartesian_positions_angstrom": [[-3.09, 8.816, -17.305], [-2.106, 4.146, -17.307], [-5.002, 6.847, -17.317], [2.614, 3.208, -17.188], [0.638, 1.206, -17.047], [-0.013, 6.184, -17.07], [-2.419, 10.422, -15.881], [-2.57, 6.51, -15.694], [0.283, 3.719, -15.615], [-0.666, 8.686, -15.627], [2.538, 5.58, -15.516], [-5.436, 9.054, -15.358], [-4.137, 11.835, -15.173], [-2.688, 3.463, -15.216], [0.039, 6.353, -14.11], [0.527, 1.271, -14.175], [-4.329, 6.809, -13.535], [-2.361, 10.189, -13.607], [-2.491, 4.906, -13.293], [1.744, 2.943, -13.015], [-1.622, 2.055, -12.629], [-0.735, 8.313, -12.521], [-4.043, 11.858, -12.376], [-0.079, 4.763, -11.994], [-4.241, 8.783, -11.92], [2.225, 4.219, -10.648], [-2.34, 4.252, -10.624], [-6.497, 8.535, -10.557], [-2.158, 8.497, -10.333], [-2.133, 6.305, -8.942], [-2.093, 10.714, -8.955], [2.103, 2.116, -8.963], [2.137, 6.411, -8.98], [0.0, 6.372, -7.501], [-4.247, 6.372, -7.501], [-4.247, 10.62, -7.501], [0.0, 2.124, -7.501], [0.0, 8.496, -6.048], [-4.247, 8.496, -6.048], [0.0, 0.0, -6.048], [0.0, 4.248, -6.048], [-2.124, 8.496, -4.501], [-6.371, 8.496, -4.501], [2.124, 4.248, -4.501], [-2.124, 4.248, -4.501], [-2.124, 6.372, -2.952], [-2.124, 10.62, -2.952], [2.124, 2.124, -2.952], [2.124, 6.372, -2.952], [0.0, 6.372, -1.5], [-4.247, 6.372, -1.5], [-4.247, 10.62, -1.5], [0.0, 2.124, -1.5], [0.0, 8.496, -0.047], [-4.247, 8.496, -0.047], [0.0, 0.0, -0.047], [0.0, 4.248, -0.047], [-2.124, 8.496, 1.5], [-6.371, 8.496, 1.5], [2.124, 4.248, 1.5], [-2.124, 4.248, 1.5], [-2.124, 6.372, 3.048], [-2.124, 10.62, 3.048], [2.124, 2.124, 3.048], [2.124, 6.372, 3.048], [0.0, 6.372, 4.501], [-4.247, 6.372, 4.501], [-4.247, 10.62, 4.501], [0.0, 2.124, 4.501], [0.0, 8.496, 5.954], [-4.247, 8.496, 5.954], [0.0, 0.0, 5.954], [0.0, 4.248, 5.954], [-2.124, 8.496, 7.501], [-6.371, 8.496, 7.501], [2.124, 4.248, 7.501], [-2.124, 4.248, 7.501], [-2.077, 6.387, 9.046], [-2.144, 10.631, 9.064], [2.182, 2.117, 9.038], [2.027, 6.353, 9.058], [-0.018, 1.943, 10.368], [-4.212, 6.558, 10.442], [-4.245, 10.593, 10.548], [-0.042, 6.262, 10.625], [-4.034, 4.438, 11.725], [-0.028, 3.806, 11.981], [-4.28, 12.698, 12.015], [-4.165, 8.564, 12.166], [-1.809, 8.844, 13.477], [-6.426, 8.641, 13.598], [2.035, 4.513, 13.6], [-2.22, 4.133, 13.636], [-0.265, 6.303, 13.732], [-4.937, 6.662, 14.513], [2.153, 2.327, 15.135], [-2.864, 7.904, 15.779], [-1.192, 1.93, 16.226], [-6.885, 7.519, 16.323], [-3.863, 4.752, 16.358], [-0.911, 6.055, 16.379], [0.813, 4.216, 16.353], [-4.601, 9.647, 16.65], [1.265, 1.556, 17.693], [3.411, 3.722, 17.688], [-2.096, 9.408, 17.921], [-4.426, 7.147, 17.872], [-1.502, 4.27, 17.96], [0.832, 6.605, 17.968], [-6.849, 7.634, 19.243], [-1.062, 1.849, 19.242], [-3.944, 4.752, 19.298], [-1.842, 6.886, 19.322], [1.038, 3.996, 19.331], [-4.681, 9.734, 19.392], [-4.323, 7.223, 20.722], [-2.177, 9.362, 20.767], [1.355, 1.555, 20.744], [3.485, 3.688, 20.74], [-1.468, 4.387, 20.753], [0.641, 6.504, 20.753], [-6.781, 7.584, 22.188], [-4.643, 9.687, 22.221], [-1.118, 1.915, 22.168], [1.014, 4.023, 22.181], [-3.956, 4.743, 22.211], [-1.848, 6.89, 22.194], [-2.175, 9.368, 23.702], [-4.327, 7.211, 23.642], [3.497, 3.669, 23.616], [1.376, 1.546, 23.665], [0.629, 6.514, 23.61], [-1.485, 4.425, 23.619], [-4.632, 9.68, 25.097], [-6.768, 7.596, 25.118], [1.013, 4.012, 24.991], [-1.096, 1.921, 25.03], [-1.895, 6.915, 25.085], [-4.014, 4.754, 25.164]]}}, {"contact_face": "(100)", "contact_strains_percent": [3.7, 3.7], "area_angstrom2": 90.2, "formula": "As24In45P24Pd60Y22", "electron_barrier_eV": -0.12, "hole_barrier_eV": 0.87, "interface_energy_J_per_m2": 0.22, "rough_electron_barriers_at_the_semiconductors_upper_and_lower_faces_from_the_field_in_its_middle_eV": [-0.06, -0.17], "k_mesh": [4, 4, 1], "largest_force_eV_per_angstrom": 0.067, "relaxation_settled": true, "thickest_mixed_layer_angstrom": 2.3, "contact_atoms": 82, "contact_atoms_over_3.6_angstrom_from_the_semiconductors": 53, "structure_from_the_learned_potential": {"lattice_angstrom": [[-8.495, 4.248, 0.0], [-4.247, -8.496, 0.0], [-2.769, 1.13, 44.021]], "species": ["Pd", "Pd", "Pd", "Pd", "Pd", "Y", "Y", "Y", "Y", "Y", "P", "P", "P", "P", "Pd", "Pd", "Pd", "Pd", "Pd", "Pd", "Pd", "Pd", "Pd", "Pd", "Y", "In", "In", "In", "In", "In", "As", "As", "As", "As", "As", "In", "In", "In", "In", "In", "P", "P", "P", "P", "P", "In", "In", "In", "In", "In", "As", "As", "As", "As", "As", "In", "In", "In", "In", "In", "P", "P", "P", "P", "P", "In", "In", "In", "In", "In", "As", "As", "As", "As", "As", "In", "In", "In", "In", "In", "P", "P", "P", "P", "P", "In", "In", "In", "In", "In", "As", "As", "As", "As", "As", "In", "In", "In", "In", "In", "P", "P", "P", "P", "P", "In", "In", "In", "In", "In", "Y", "As", "As", "As", "As", "Y", "Y", "Y", "Y", "Y", "Pd", "Pd", "Pd", "Pd", "Pd", "Pd", "Pd", "Pd", "Pd", "Pd", "Pd", "Pd", "Pd", "Pd", "Pd", "Y", "Pd", "Y", "Pd", "Y", "Pd", "Y", "Pd", "Y", "Pd", "Pd", "Pd", "Pd", "Pd", "Pd", "Pd", "Pd", "Pd", "Pd", "Pd", "Y", "Pd", "Y", "Pd", "Y", "Pd", "Y", "Pd", "Y", "Pd", "Pd", "Pd", "Pd", "Pd", "Pd", "Pd", "Pd", "Pd", "Pd", "Pd"], "cartesian_positions_angstrom": [[-8.318, 0.13, -17.045], [-2.346, -0.669, -16.917], [-9.123, -5.854, -16.925], [-11.669, -2.5, -16.699], [-5.737, -3.24, -16.69], [-7.818, 3.004, -16.698], [-6.103, -6.208, -16.63], [-8.69, -2.846, -16.582], [-5.418, -0.308, -16.568], [-2.715, -3.776, -16.351], [-7.946, -0.384, -14.877], [-2.127, -1.346, -14.757], [-5.406, 2.22, -14.71], [-3.449, -6.155, -14.409], [-7.798, -4.92, -14.537], [-4.843, -8.091, -14.514], [-3.433, 0.768, -14.464], [-5.047, -4.488, -14.373], [-10.587, -4.162, -14.421], [-4.286, -1.923, -14.355], [-6.944, -2.355, -14.199], [-8.742, 1.685, -14.094], [-9.685, -1.569, -13.915], [-6.191, 0.418, -13.524], [-6.114, -6.293, -12.564], [-8.642, -3.583, -12.343], [-8.227, 3.498, -12.193], [-4.277, -3.453, -12.018], [-4.127, -0.532, -12.013], [-8.59, 0.098, -11.933], [-1.947, 0.011, -10.577], [-6.489, -4.225, -10.584], [-6.337, -0.006, -10.544], [-10.54, -4.262, -10.56], [-2.246, -4.248, -10.481], [-6.348, 2.134, -8.96], [-10.643, -2.164, -8.954], [-6.378, -6.346, -8.928], [-6.378, -2.118, -8.94], [-2.11, -2.124, -8.925], [-8.495, -6.372, -7.501], [-8.495, -2.124, -7.501], [-4.247, -6.372, -7.501], [-4.247, -2.124, -7.501], [-8.495, 2.124, -7.501], [-8.495, -4.248, -6.048], [-8.495, 0.0, -6.048], [-4.247, -4.248, -6.048], [-4.247, 0.0, -6.048], [0.0, 0.0, -6.048], [-10.618, -4.248, -4.501], [-10.618, 0.0, -4.501], [-6.371, -4.248, -4.501], [-6.371, 0.0, -4.501], [-2.124, -0.0, -4.501], [-6.371, 2.124, -2.952], [-10.618, -2.124, -2.952], [-6.371, -6.372, -2.952], [-6.371, -2.124, -2.952], [-2.124, -2.124, -2.952], [-8.495, -6.372, -1.5], [-8.495, -2.124, -1.5], [-4.247, -6.372, -1.5], [-4.247, -2.124, -1.5], [-8.495, 2.124, -1.5], [-8.495, -4.248, -0.047], [-8.495, 0.0, -0.047], [-4.247, -4.248, -0.047], [-4.247, 0.0, -0.047], [0.0, 0.0, -0.047], [-10.618, -4.248, 1.5], [-10.618, 0.0, 1.5], [-6.371, -4.248, 1.5], [-6.371, 0.0, 1.5], [-2.124, -0.0, 1.5], [-6.371, 2.124, 3.048], [-10.618, -2.124, 3.048], [-6.371, -6.372, 3.048], [-6.371, -2.124, 3.048], [-2.124, -2.124, 3.048], [-8.495, -6.372, 4.501], [-8.495, -2.124, 4.501], [-4.247, -6.372, 4.501], [-4.247, -2.124, 4.501], [-8.495, 2.124, 4.501], [-8.495, -4.248, 5.954], [-8.495, 0.0, 5.954], [-4.247, -4.248, 5.954], [-4.247, 0.0, 5.954], [0.0, 0.0, 5.954], [-10.618, -4.248, 7.501], [-10.618, 0.0, 7.501], [-6.371, -4.248, 7.501], [-6.371, 0.0, 7.501], [-2.124, -0.0, 7.501], [-6.378, 2.124, 8.979], [-10.632, -2.126, 9.082], [-6.324, -6.364, 9.023], [-6.365, -2.121, 9.082], [-2.183, -2.131, 9.023], [-4.248, 1.816, 10.386], [-8.506, 2.41, 10.391], [-4.267, -6.388, 10.551], [-4.237, -2.125, 10.554], [-8.499, -2.132, 10.608], [-8.658, -4.691, 11.805], [-8.343, 0.415, 11.802], [-4.253, -4.257, 11.954], [-0.482, 0.095, 12.161], [-3.776, -0.114, 12.165], [-8.503, -2.139, 13.475], [-10.792, -4.025, 13.496], [-6.208, -0.256, 13.499], [-6.518, -4.462, 13.521], [-10.484, 0.187, 13.521], [-2.131, -0.016, 15.351], [-3.025, -6.011, 15.428], [-5.492, -2.517, 15.43], [-8.122, 0.912, 15.47], [-8.885, -5.192, 15.472], [-7.696, 3.756, 15.623], [-5.063, 0.465, 15.619], [-5.917, -5.617, 15.636], [-2.599, -2.906, 15.633], [-8.506, -2.139, 16.1], [-4.704, -7.273, 17.466], [-3.811, -1.254, 17.462], [-3.385, 1.64, 17.477], [-0.881, -1.67, 17.477], [-4.255, -4.262, 17.479], [-6.383, 2.108, 17.501], [-10.315, -3.506, 17.511], [-6.701, -0.765, 17.508], [-7.141, -3.951, 17.51], [-9.87, -0.326, 17.511], [-5.515, -2.562, 19.466], [-2.572, -2.963, 19.488], [-8.923, -5.12, 19.476], [-5.941, -5.566, 19.48], [-8.095, 0.846, 19.485], [-5.09, 0.421, 19.492], [-11.489, -1.719, 19.473], [-8.506, -2.133, 19.383], [-2.134, -0.025, 19.496], [-7.678, 3.795, 19.501], [-3.843, -1.298, 21.458], [-4.257, -4.257, 21.441], [-7.232, -3.828, 21.403], [-3.416, 1.687, 21.441], [-6.378, 2.114, 21.444], [-6.808, -0.874, 21.406], [-9.782, -0.446, 21.431], [-10.19, -3.401, 21.418], [-4.68, -7.237, 21.446], [-9.361, 2.52, 21.475], [-5.562, -2.57, 23.406], [-2.579, -3.011, 23.445], [-8.909, -5.09, 23.402], [-5.974, -5.526, 23.374], [-8.049, 0.787, 23.395], [-5.119, 0.412, 23.4], [-11.48, -1.713, 23.399], [-8.49, -2.157, 23.392], [-2.149, -0.012, 23.393], [-7.628, 3.829, 23.39], [-3.912, -1.285, 25.348], [-4.36, -4.312, 25.396], [-7.193, -3.81, 25.464], [-3.361, 1.707, 25.361], [-6.367, 2.115, 25.333], [-6.827, -0.912, 25.446], [-9.744, -0.502, 25.351], [-10.165, -3.379, 25.394], [-4.692, -7.213, 25.361], [-9.314, 2.529, 25.285]]}, "structure_relaxed_in_r2scan": {"lattice_angstrom": [[-8.495, 4.248, 0.0], [-4.247, -8.496, 0.0], [-2.766, 1.131, 43.989]], "species": ["Pd", "Pd", "Pd", "Pd", "Pd", "Y", "Y", "Y", "Y", "Y", "P", "P", "P", "P", "Pd", "Pd", "Pd", "Pd", "Pd", "Pd", "Pd", "Pd", "Pd", "Pd", "Y", "In", "In", "In", "In", "In", "As", "As", "As", "As", "As", "In", "In", "In", "In", "In", "P", "P", "P", "P", "P", "In", "In", "In", "In", "In", "As", "As", "As", "As", "As", "In", "In", "In", "In", "In", "P", "P", "P", "P", "P", "In", "In", "In", "In", "In", "As", "As", "As", "As", "As", "In", "In", "In", "In", "In", "P", "P", "P", "P", "P", "In", "In", "In", "In", "In", "As", "As", "As", "As", "As", "In", "In", "In", "In", "In", "P", "P", "P", "P", "P", "In", "In", "In", "In", "In", "Y", "As", "As", "As", "As", "Y", "Y", "Y", "Y", "Y", "Pd", "Pd", "Pd", "Pd", "Pd", "Pd", "Pd", "Pd", "Pd", "Pd", "Pd", "Pd", "Pd", "Pd", "Pd", "Y", "Pd", "Y", "Pd", "Y", "Pd", "Y", "Pd", "Y", "Pd", "Pd", "Pd", "Pd", "Pd", "Pd", "Pd", "Pd", "Pd", "Pd", "Pd", "Y", "Pd", "Y", "Pd", "Y", "Pd", "Y", "Pd", "Y", "Pd", "Pd", "Pd", "Pd", "Pd", "Pd", "Pd", "Pd", "Pd", "Pd", "Pd"], "cartesian_positions_angstrom": [[-8.305, 0.126, -17.035], [-2.339, -0.661, -16.902], [-9.115, -5.844, -16.915], [-11.692, -2.471, -16.638], [-5.752, -3.273, -16.665], [-7.822, 3.039, -16.726], [-6.141, -6.209, -16.695], [-8.702, -2.844, -16.586], [-5.412, -0.328, -16.59], [-2.704, -3.76, -16.36], [-7.997, -0.364, -14.877], [-2.086, -1.334, -14.763], [-5.356, 2.295, -14.705], [-3.391, -6.161, -14.346], [-7.742, -4.869, -14.55], [-4.873, -8.021, -14.588], [-3.446, 0.771, -14.469], [-5.005, -4.533, -14.407], [-10.61, -4.146, -14.432], [-4.244, -1.938, -14.381], [-6.901, -2.32, -14.246], [-8.683, 1.727, -14.102], [-9.651, -1.575, -13.85], [-6.15, 0.427, -13.692], [-6.137, -6.308, -12.586], [-8.618, -3.592, -12.335], [-8.264, 3.563, -12.204], [-4.273, -3.455, -12.055], [-4.168, -0.503, -12.04], [-8.58, 0.168, -11.927], [-1.975, 0.01, -10.571], [-6.476, -4.236, -10.58], [-6.343, -0.027, -10.51], [-10.535, -4.276, -10.564], [-2.256, -4.256, -10.48], [-6.348, 2.125, -8.974], [-10.646, -2.175, -8.977], [-6.374, -6.35, -8.935], [-6.381, -2.128, -8.94], [-2.112, -2.138, -8.938], [-8.495, -6.372, -7.501], [-8.495, -2.124, -7.501], [-4.247, -6.372, -7.501], [-4.247, -2.124, -7.501], [-8.495, 2.124, -7.501], [-8.495, -4.248, -6.048], [-8.495, 0.0, -6.048], [-4.247, -4.248, -6.048], [-4.247, 0.0, -6.048], [0.0, 0.0, -6.048], [-10.618, -4.248, -4.501], [-10.618, 0.0, -4.501], [-6.371, -4.248, -4.501], [-6.371, 0.0, -4.501], [-2.124, 0.0, -4.501], [-6.371, 2.124, -2.952], [-10.618, -2.124, -2.952], [-6.371, -6.372, -2.952], [-6.371, -2.124, -2.952], [-2.124, -2.124, -2.952], [-8.495, -6.372, -1.5], [-8.495, -2.124, -1.5], [-4.247, -6.372, -1.5], [-4.247, -2.124, -1.5], [-8.495, 2.124, -1.5], [-8.495, -4.248, -0.047], [-8.495, 0.0, -0.047], [-4.247, -4.248, -0.047], [-4.247, 0.0, -0.047], [0.0, 0.0, -0.047], [-10.618, -4.248, 1.5], [-10.618, 0.0, 1.5], [-6.371, -4.248, 1.5], [-6.371, 0.0, 1.5], [-2.124, 0.0, 1.5], [-6.371, 2.124, 3.048], [-10.618, -2.124, 3.048], [-6.371, -6.372, 3.048], [-6.371, -2.124, 3.048], [-2.124, -2.124, 3.048], [-8.495, -6.372, 4.501], [-8.495, -2.124, 4.501], [-4.247, -6.372, 4.501], [-4.247, -2.124, 4.501], [-8.495, 2.124, 4.501], [-8.495, -4.248, 5.954], [-8.495, 0.0, 5.954], [-4.247, -4.248, 5.954], [-4.247, 0.0, 5.954], [0.0, 0.0, 5.954], [-10.618, -4.248, 7.501], [-10.618, 0.0, 7.501], [-6.371, -4.248, 7.501], [-6.371, 0.0, 7.501], [-2.124, 0.0, 7.501], [-6.376, 2.123, 9.016], [-10.636, -2.133, 9.106], [-6.336, -6.367, 9.043], [-6.361, -2.116, 9.106], [-2.167, -2.13, 9.044], [-4.248, 1.81, 10.42], [-8.504, 2.424, 10.423], [-4.278, -6.407, 10.553], [-4.227, -2.1, 10.554], [-8.5, -2.129, 10.617], [-8.6, -4.667, 11.812], [-8.403, 0.4, 11.811], [-4.254, -4.255, 11.923], [-0.463, 0.099, 12.248], [-3.798, -0.112, 12.25], [-8.503, -2.136, 13.532], [-10.744, -4.012, 13.473], [-6.263, -0.258, 13.473], [-6.46, -4.435, 13.505], [-10.546, 0.166, 13.504], [-2.133, -0.01, 15.335], [-3.029, -6.004, 15.467], [-5.484, -2.518, 15.468], [-8.13, 0.918, 15.496], [-8.883, -5.19, 15.503], [-7.705, 3.766, 15.542], [-5.059, 0.457, 15.543], [-5.924, -5.612, 15.608], [-2.592, -2.907, 15.608], [-8.506, -2.138, 16.174], [-4.713, -7.277, 17.442], [-3.803, -1.243, 17.439], [-3.394, 1.627, 17.449], [-0.873, -1.652, 17.448], [-4.256, -4.261, 17.471], [-6.385, 2.111, 17.47], [-10.342, -3.533, 17.496], [-6.676, -0.738, 17.493], [-7.129, -3.978, 17.507], [-9.88, -0.295, 17.506], [-5.508, -2.55, 19.456], [-2.573, -2.961, 19.465], [-8.922, -5.132, 19.471], [-5.944, -5.563, 19.462], [-8.095, 0.862, 19.477], [-5.094, 0.426, 19.477], [-11.497, -1.722, 19.463], [-8.506, -2.133, 19.305], [-2.136, -0.019, 19.47], [-7.671, 3.794, 19.486], [-3.841, -1.29, 21.445], [-4.258, -4.253, 21.428], [-7.24, -3.81, 21.385], [-3.412, 1.69, 21.431], [-6.378, 2.114, 21.439], [-6.824, -0.88, 21.387], [-9.779, -0.456, 21.407], [-10.176, -3.392, 21.398], [-4.683, -7.238, 21.426], [-9.366, 2.521, 21.456], [-5.562, -2.563, 23.38], [-2.585, -3.005, 23.456], [-8.912, -5.083, 23.374], [-5.967, -5.518, 23.383], [-8.056, 0.786, 23.36], [-5.119, 0.408, 23.414], [-11.489, -1.706, 23.363], [-8.489, -2.148, 23.417], [-2.144, -0.005, 23.364], [-7.637, 3.835, 23.394], [-3.906, -1.284, 25.344], [-4.361, -4.309, 25.395], [-7.18, -3.807, 25.447], [-3.357, 1.712, 25.336], [-6.389, 2.101, 25.306], [-6.82, -0.916, 25.448], [-9.746, -0.506, 25.344], [-10.184, -3.367, 25.363], [-4.695, -7.195, 25.358], [-9.308, 2.526, 25.275]]}}], "notes_on_the_results": {"why_null": "Values of interface_energy_with_no_reservoir_J_per_m2 that aren't known to be sound are left out.", "notes": ["in cells 1 and 2 the two interfaces together are rich in the semiconductor's anions, as the search could choose among a face's endings and add atoms; a real contact with fewer to draw on could have another barrier", "at electron barriers under 0.10 eV the Fermi level is inside r²SCAN's own conduction band, whose electrons may hold the barrier up", "in all of its cells the two crystals have mixed, so the interface isn't abrupt: the barrier there is that of the mixed layer found, and not of the contact's own crystal and face, and the interface energy includes the heat of that reaction, as far as this thin cell and short search let it go", "the search could add or remove atoms at the chemical potentials given, as if from a reservoir, and the interface energy includes what that gained", "along (001) this ordered alloy is a stack of pure planes, and the search tried only three of each face's four endings, so which parent compound's layer meets the contact, and a surplus of up to a plane, may come from that limit or from only a slight preference"]}, "run_times": ["structure search with the learned potential PET-MAD, 3 runs (70 to 175 atoms): 540 to 1,170 s each on 16 vCPUs (AMD EPYC).", "r²SCAN relaxation of a contact's cell in our DFT code, 2 runs (70 to 139 atoms): 117 to 155 s each on 16 vCPUs (Intel Xeon).", "r²SCAN single point of a contact's cell in our DFT code (70 atoms): 41 s on 16 vCPUs (AMD EPYC).", "r²SCAN single point of the bulk semiconductor in our DFT code (4 atoms): 8 s on 16 vCPUs (Intel Xeon).", "r²SCAN single points of the bulk references in our DFT code, 6 runs (1 to 4 atoms): 3 to 11 s each on 8 vCPUs (AMD EPYC, Intel Xeon).", "r²SCAN single points of the bulk references in our DFT code (2 atoms): 5 s on 16 vCPUs (AMD EPYC).", "r²SCAN single point of a contact's cell in our DFT code (139 atoms): 105 s on 32 vCPUs (Intel Xeon).", "r²SCAN relaxation of a contact's cell in our DFT code (175 atoms): 488 s on 32 vCPUs (Intel Xeon).", "r²SCAN single point of a contact's cell in our DFT code (175 atoms): 136 s on 60 vCPUs (AMD EPYC)."]}